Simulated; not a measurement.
{"formula": "LiInO2", "space_group": "I4_1/amd", "property": "spin–orbit splittings at the band edges", "method": {"name": "r²SCAN with spin–orbit coupling", "program": "dft", "known_error": "In our tests on 11 semiconductors with no atom heavier than tellurium, r²SCAN's split-off energies were typically 5% under the measured ones (in Carrier and Wei, arXiv:cond-mat/0403409), while its gaps are usually too narrow, and its spin splittings have had only one test against measurement (Sakano et al., arXiv:1205.3005)."}, "notes": ["The bands, and so the gap, were made self-consistent with spin–orbit coupling, with no atom moved.", "The crystal has an inversion, which with time reversal keeps every level twofold, so no band's spins are split.", "Coordinates of k are in the reciprocal axes of the conventional cell.", "The remaining notes are on the crystal's structure and ground state.", "The gap in r²SCAN is typically 20 to 30% too narrow, by our tests."], "values": {"r²SCAN_gap_without_the_coupling_eV": 2.55, "r²SCAN_gap_with_the_coupling_eV": 2.55, "valence_top_at": "near k = (0.47, 0.46, 0.02)", "conduction_bottom_at": "Γ", "valence_spin_splitting_meV": 0, "valence_spin_splitting_coefficient_α_eV_Å": 0, "conduction_spin_splitting_meV": 0, "conduction_spin_splitting_coefficient_α_eV_Å": 0}, "measured": ["Measured: band gap 4.0 eV (tetragonal, powder, UV-vis diffuse reflectance).", "Measured: optical gap 4.0 eV (from a Tauc plot, at an unstated temperature, by diffuse reflectance, on a powder)."], "structure": {"origin_choice": 2, "cell": {"a": 4.325, "c": 9.319}, "sites": [["Li", "4a", 0, 0.75, 0.125], ["In", "4b", 0, 0.25, 0.375], ["O", "8e", 0, 0.25, 0.141]], "relaxed_in": "r²SCAN", "starting_structure": "a calculated one from the Materials Project"}, "ground_state": {"method": "r²SCAN", "program": "dft", "energy_above_hull_meV_per_atom": 0, "magnetic_order": "none"}, "notes_on_the_results": {"notes": ["Without the coupling, neither edge is a threefold level that lies clear of the other bands, so no split-off energy is given."]}, "run_times": {"this_property": ["r²SCAN+SOC single point with band energies (8 atoms, 128 k-points, with a search for the band edges over many further k-points): 6 s on 16 vCPUs (AMD EPYC)."]}}